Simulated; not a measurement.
{"formula": "BiO2", "space_group": "Pmc2_1", "property": "infrared spectrum", "method": {"name": "r²SCAN, from the harmonic vibrations at Γ and the Born charges", "program": "dft", "known_error": "In our tests of r²SCAN on 200 measured infrared and Raman lines of 41 crystals, half of the frequencies were within 1.6% and nine in ten within 7%, soft ones worst, but no intensity was compared with a measurement."}, "notes": ["By symmetry, the optical modes are 12A2, seen in Raman spectra alone; and 23A1 + 11B1 + 23B2, seen in both Raman and infrared spectra.", "The lines are at their harmonic, transverse frequencies. Stability away from Γ wasn't calculated. Only some are described one by one, mostly the strongest. Intensities are areas, averaged over directions and for a mole of the formula as it's written. A relative one has the largest as 100. Brackets give the direction of the field that is absorbed. Only the main shares of the kinetic energy are given. A line with no motion named may still stretch bonds.", "r²SCAN can greatly overstate the polar distortion of a salt of Pb or Bi, and the frequencies and the static permittivity may then be well off.", "The values leave out spin–orbit coupling."], "caution": "The crystal's structure or ground state is in some doubt; see the notes after the results.", "structure": {"cell": {"a": 3.413, "b": 11.507, "c": 10.723}, "sites": [["Bi", "2a", 0, 0.1807, 0], ["Bi", "2a", 0, 0.3056, 0.4818], ["Bi", "2b", 0.5, 0.0928, 0.6482], ["Bi", "2b", 0.5, 0.399, 0.1583], ["O", "2a", 0, -0.0089, 0.5463], ["O", "2a", 0, 0.2234, 0.6569], ["O", "2a", 0, 0.3621, 1.0216], ["O", "2a", 0, 0.352, 0.2985], ["O", "2b", 0.5, 0.1675, 0.8791], ["O", "2b", 0.5, 0.2077, 0.1286], ["O", "2b", 0.5, 0.1847, 0.4634], ["O", "2b", 0.5, 0.4125, 0.5272]], "relaxed_in": "r²SCAN", "starting_structure": "a calculated one from the Materials Project"}, "values": {"infrared_active_lines": 57, "strongest_line_cm-1": 246, "its_intensity_km_per_mol": 830, "total_intensity_km_per_mol": 2461, "highest_polar_longitudinal_frequency_cm-1": 648, "lines": [{"frequency_cm-1": 25, "symmetry": "B2 (∥ b)", "relative_intensity": 0, "raman_active": true, "kinetic_energy": "Bi 88%"}, {"frequency_cm-1": 246, "symmetry": "B1 (∥ a)", "relative_intensity": 100, "raman_active": true, "kinetic_energy": "O 89%", "motion": "stretches Bi–O"}, {"frequency_cm-1": 350, "symmetry": "A1 (∥ c)", "relative_intensity": 15, "raman_active": true, "kinetic_energy": "O 89%"}, {"frequency_cm-1": 364, "symmetry": "B2 (∥ b)", "relative_intensity": 26, "raman_active": true, "kinetic_energy": "O 88%", "motion": "stretches Bi–O"}, {"frequency_cm-1": 369, "symmetry": "B1 (∥ a)", "relative_intensity": 11, "raman_active": true, "kinetic_energy": "O 96%", "motion": "stretches Bi–O"}, {"frequency_cm-1": 374, "symmetry": "A1 (∥ c)", "relative_intensity": 11, "raman_active": true, "kinetic_energy": "O 94%", "motion": "stretches Bi–O"}, {"frequency_cm-1": 383, "symmetry": "B2 (∥ b)", "relative_intensity": 22, "raman_active": true, "kinetic_energy": "O 92%", "motion": "stretches Bi–O"}, {"frequency_cm-1": 397, "symmetry": "B2 (∥ b)", "relative_intensity": 11, "raman_active": true, "kinetic_energy": "O 90%", "motion": "stretches Bi–O"}, {"frequency_cm-1": 618, "symmetry": "A1 (∥ c)", "relative_intensity": 11, "raman_active": true, "kinetic_energy": "O 95%", "motion": "stretches Bi–O"}, {"frequency_cm-1": 634, "symmetry": "B2 (∥ b)", "relative_intensity": 4, "raman_active": true, "kinetic_energy": "O 96%", "motion": "stretches Bi–O"}], "all_absorbing_lines_cm-1": [25, 26, 38, 52, 57, 62, 76, 82, 83, 91, 97, 102, 108, 150, 151, 156, 156, 167, 167, 169, 176, 240, 242, 246, 262, 269, 273, 328, 350, 350, 351, 354, 359, 364, 369, 374, 383, 395, 397, 420, 423, 426, 428, 442, 464, 488, 497, 500, 503, 508, 534, 538, 551, 596, 618, 631, 634], "their_relative_intensities": [0, 0, 0, 0, 0, 1, 0, 1, 0, 1, 0, 1, 1, 0, 1, 1, 2, 1, 1, 0, 1, 0, 0, 100, 3, 0, 6, 0, 15, 0, 1, 11, 4, 26, 11, 11, 22, 10, 11, 2, 0, 2, 1, 1, 6, 8, 1, 3, 5, 4, 2, 1, 0, 1, 11, 2, 4]}, "ground_state": {"method": "r²SCAN", "program": "dft", "energy_above_hull_meV_per_atom": 136, "magnetic_order": "none"}, "notes_on_the_results": {"notes": ["The Born charges, as means over directions and each element's atoms, are 4.45 for Bi and −2.23 for O.", "The remaining notes are on the crystal's structure and ground state.", "The crystal's relaxation moved far from the starting structure.", "The crystal lies 136 meV per atom above another structure of this formula, a measured one (COD 9009765) in space group C2/c.", "At its size, the gap in r²SCAN is typically 20 to 40% too narrow, by our tests, and can be under half the real one."]}, "run_times": {"this_property": ["r²SCAN DFPT Γ-point phonons, permittivity and Born charges with their ground state (24 atoms, 81 k-points, 336-point k-mesh for the field's response in a reduced basis): 40 min on 16 vCPUs (AMD EPYC)."]}}